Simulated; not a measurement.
{"material": "amorphous SiO₂/largely crystalline HfO₂ with an oxide layer of 75% Al and 25% Te", "family": "dipole layers between amorphous silica and largely crystalline hafnia", "design": {"dopant": "Al", "codopant": "Te", "share": 25}, "added_cations_1e14_per_cm2": {"Al": 5.44, "Te": 1.81}, "method": "Learned potentials made this structure. NEP89 quenched the two films, and PET-MAD relaxed them, and then, with every mass set to 25 u, melted the middle of the stack at 5000 K, held it at 3200 K for 4.5 ps, cooled it to 1400 K in 9 ps and then to 100 K, and relaxed it. r²SCAN at 500 eV (PAW, Γ point, dipole correction) then relaxed it for up to 12 steps, towards 0.12 eV/Å. Atoms tagged 0 stayed where the potentials put them, and those tagged 2 moved as one body. The undoped stacks' and crystalline oxides' values were calculated beforehand in the DFT code, with the same PAW files. A threshold shift is the vacuum step of a blank, which is the same stack with a layer of HfO₂, less this stack's.", "check_against_measurements": "This method missed its check: for six elements, differences between mean shifts were 0.32 V off, where 0.25 was allowed and predicting no change gives 0.44. That supports a large change's direction, and not its size. The other quantities are unchecked. Measured with Al alone, in other stacks: +40 mV for each 10¹⁴/cm² (Suarez-Segovia et al., IEEE Electron Device Letters), and +0.12 V for 0.56 nm of its oxide (Zheng et al., IEEE Transactions on Electron Devices, 2022). No measured shift was compared for Te.", "limits": "There is no silicon channel, gate metal or fixed charge, and the layer was put at the interface by hand. The potentials have no explicit long-range electrostatics. PET-MAD's energies favour large dipoles more than r²SCAN's do, so it probably exaggerates differences between layers. The slab's free faces can set its gap. The melt's height is fixed by an assumed volume for each oxide, which the added thickness mostly repeats.", "note": "This is one small glass. Its step scatters from glass to glass by 0.6 to 1.2 V, depending on the layer, so only the mean of many is a prediction. A state's shares are as the DFT code divides it among the atoms, and another division would give other shares.", "zero_of_the_shifts": "The blank only adds HfO₂ to HfO₂, which should shift nothing, yet its vacuum step lies 0.26 ± 0.05 V from that of the stack with no layer, for an unknown cause. So the zero of these shifts is unsure by about that much, and those from the blank were mostly more negative than the measured ones. This layer's mean shift is negative from the blank and positive from the stack with no layer, so the calculation doesn't show which way it moves a threshold.", "threshold_shift_of_all_cells_V": {"mean": -0.056, "standard_error": 0.079, "cells": 127, "mean_from_the_stack_with_no_layer": 0.21}, "r2SCAN": {"vacuum_step_hafnia_less_silica_eV": -2.273, "slab_gap_eV": 3.669, "highest_filled_state_shares": {"Si": 0.03, "O": 0.96, "Hf": 0.0, "Al": 0.01, "Te": 0.0}, "lowest_empty_state_shares": {"Si": 0.0, "O": 0.48, "Hf": 0.5, "Al": 0.0, "Te": 0.02}, "threshold_shift_V": 1.113, "largest_force_left_eV_per_angstrom": 0.056, "dopants": {"Al": {"effective_coordination_number": 4.0, "oxygen_bond_angstrom": 1.777, "share_of_its_oxygens_on_Si": 0.43, "share_of_its_oxygens_on_Hf": 0.52}, "Te": {"effective_coordination_number": 3.44, "oxygen_bond_angstrom": 1.951, "share_of_its_oxygens_on_Si": 0.38, "share_of_its_oxygens_on_Hf": 0.62}}, "Si_O_Si_bridges": 41, "oxygens_on_one_Si": 14, "O_O_bonds": 0}, "structure_from_the_learned_potentials": {"cell_angstrom": [10.5, 10.5, 29.0], "elements": "Si Si O O Si O Si O Si Si O O O O O O Si O O Si O O Si O O O O O Si O O O O Si O O Si Si O O Si O Si Si O O Si Si O O O O O O Si O O O O O O O Si O O Si O Si Si O O Si O O O O O O Hf O Hf O O O Hf O O O O O O O Hf O O Hf O O O Hf O Hf Hf Hf Hf O Hf O Hf Hf O Hf O O O O O Hf O O Hf Hf O O Hf Hf O O O O O O O O O Hf Hf O O O Hf O Hf Hf Al Al O O O O O Al Te O O Te Al O O O O Al O O Al", "tags": "010100001110000111011110010011111110011000011100010101100011100111101110222111122111211111221222111121221221211221212112212121111211122211211112111111111111111111111", "positions_angstrom": [[4.026, 0.804, 6.106], [8.704, 4.792, 10.193], [7.85, 9.579, 5.26], [8.063, 6.22, 9.773], [6.425, 9.243, 6.018], [7.815, 1.216, 8.474], [9.622, 6.257, 5.935], [5.628, 2.714, 8.754], [5.099, 7.846, 11.053], [2.789, 2.452, 10.722], [2.19, 5.638, 12.001], [0.784, 2.546, 5.415], [5.471, 4.987, 5.466], [0.204, 5.222, 5.235], [9.85, 6.064, 7.554], [5.953, 7.737, 9.666], [7.105, 2.39, 9.32], [2.05, 9.818, 9.445], [6.724, 6.075, 7.527], [6.592, 6.356, 9.121], [10.251, 4.667, 9.747], [3.941, 1.401, 11.214], [2.784, 5.551, 13.508], [9.876, 7.841, 5.588], [8.093, 5.905, 5.426], [4.763, 9.388, 11.481], [2.8, 4.302, 5.354], [1.184, 4.244, 7.428], [6.102, 8.852, 15.867], [6.909, 2.098, 10.882], [1.731, 6.04, 9.198], [2.082, 1.889, 9.373], [6.043, 0.697, 12.806], [4.706, 4.022, 9.054], [5.618, 5.185, 9.681], [3.598, 0.368, 7.64], [8.024, 10.09, 8.384], [2.19, 6.604, 10.659], [4.956, 10.079, 15.959], [4.524, 2.376, 5.95], [1.084, 0.961, 5.718], [5.212, 10.276, 5.634], [9.383, 9.387, 5.83], [8.856, 9.734, 11.314], [8.575, 4.597, 11.756], [1.967, 9.95, 12.183], [1.238, 4.073, 5.816], [2.177, 0.593, 8.428], [4.113, 4.438, 7.607], [7.563, 2.699, 13.457], [6.049, 7.687, 5.619], [3.578, 3.767, 10.186], [2.629, 0.649, 5.238], [8.01, 9.579, 9.925], [7.315, 1.582, 12.345], [6.734, 9.429, 7.62], [9.28, 9.691, 7.435], [1.032, 0.646, 7.306], [8.016, 3.695, 9.212], [1.722, 2.752, 11.878], [8.647, 8.529, 12.381], [10.432, 10.447, 5.137], [4.257, 4.004, 6.05], [10.089, 3.988, 14.05], [3.538, 2.064, 16.064], [1.303, 9.402, 10.83], [10.325, 9.993, 10.73], [0.467, 5.274, 8.448], [4.584, 0.31, 12.208], [6.044, 8.463, 17.5], [1.154, 7.802, 10.967], [6.55, 6.152, 5.933], [5.468, 9.805, 23.051], [7.934, 8.386, 21.708], [2.919, 9.929, 23.164], [9.682, 6.769, 18.751], [9.172, 9.332, 19.354], [0.067, 1.277, 21.056], [2.76, 2.376, 17.937], [10.442, 9.957, 23.207], [9.77, 1.382, 22.854], [1.623, 4.811, 17.275], [0.236, 8.152, 21.154], [4.035, 4.061, 18.34], [9.537, 4.72, 22.722], [4.311, 6.53, 18.573], [8.569, 0.598, 12.159], [1.21, 10.056, 19.585], [7.337, 5.397, 14.375], [0.141, 4.891, 20.993], [3.03, 6.586, 23.092], [7.958, 4.534, 21.538], [8.115, 2.954, 17.482], [0.534, 3.045, 23.001], [8.403, 6.412, 23.182], [6.69, 9.99, 21.481], [3.997, 1.093, 18.715], [2.861, 8.787, 18.004], [5.372, 5.089, 20.993], [4.631, 8.482, 18.956], [5.498, 1.33, 21.246], [8.028, 7.968, 18.463], [4.173, 8.268, 22.603], [1.863, 3.041, 21.475], [0.042, 0.641, 15.853], [2.686, 8.296, 21.188], [1.575, 9.992, 21.558], [2.036, 9.772, 15.364], [4.225, 1.082, 22.855], [0.628, 8.339, 18.662], [1.091, 7.404, 16.732], [9.595, 8.061, 22.759], [0.343, 6.472, 23.063], [6.971, 6.645, 19.555], [2.764, 4.834, 21.248], [7.016, 4.828, 17.208], [5.751, 1.772, 23.863], [5.81, 4.978, 18.892], [6.645, 3.223, 19.299], [8.621, 2.992, 23.563], [6.899, 6.36, 21.665], [0.09, 4.818, 18.807], [8.009, 0.902, 22.133], [8.148, 7.436, 16.563], [4.293, 4.969, 22.757], [8.844, 8.409, 14.344], [9.055, 1.869, 16.139], [5.242, 8.238, 20.907], [9.632, 6.56, 14.774], [3.45, 3.046, 22.926], [5.638, 7.566, 15.041], [9.507, 4.758, 16.763], [8.054, 1.154, 18.634], [5.522, 6.798, 23.039], [2.703, 1.178, 21.334], [1.657, 6.496, 21.494], [0.569, 5.375, 15.43], [6.245, 9.91, 19.503], [5.982, 4.325, 23.543], [1.124, 1.511, 14.28], [5.945, 1.37, 19.007], [7.394, 9.535, 15.214], [10.035, 0.763, 18.978], [6.811, 2.839, 22.624], [5.822, 6.328, 13.79], [8.407, 4.221, 13.406], [6.172, 1.906, 16.996], [3.801, 0.456, 13.66], [1.666, 6.407, 19.343], [9.589, 3.105, 18.855], [4.34, 5.424, 13.758], [8.121, 5.762, 16.028], [2.698, 8.139, 16.031], [5.874, 7.113, 12.253], [10.167, 9.732, 14.478], [5.14, 1.414, 15.356], [2.08, 0.105, 13.748], [0.979, 1.512, 17.545], [10.353, 9.774, 17.343], [3.68, 7.184, 10.634], [2.028, 4.28, 14.259], [1.017, 3.058, 13.423], [2.037, 6.699, 14.475], [1.684, 3.374, 19.433], [2.884, 5.421, 18.466]]}, "structure_after_r2SCAN": {"cell_angstrom": [10.5, 10.5, 29.0], "elements": "Si Si O O Si O Si O Si Si O O O O O O Si O O Si O O Si O O O O O Si O O O O Si O O Si Si O O Si O Si Si O O Si Si O O O O O O Si O O O O O O O Si O O Si O Si Si O O Si O O O O O O Hf O Hf O O O Hf O O O O O O O Hf O O Hf O O O Hf O Hf Hf Hf Hf O Hf O Hf Hf O Hf O O O O O Hf O O Hf Hf O O Hf Hf O O O O O O O O O Hf Hf O O O Hf O Hf Hf Al Al O O O O O Al Te O O Te Al O O O O Al O O Al", "tags": "010100001110000111011110010011111110011000011100010101100011100111101110222111122111211111221222111121221221211221212112212121111211122211211112111111111111111111111", "positions_angstrom": [[4.026, 0.804, 6.106], [8.687, 4.804, 10.141], [7.85, 9.579, 5.26], [8.047, 6.242, 9.763], [6.425, 9.243, 6.018], [7.815, 1.216, 8.474], [9.622, 6.257, 5.935], [5.628, 2.714, 8.754], [5.053, 7.8, 10.986], [2.792, 2.44, 10.656], [2.07, 5.548, 11.889], [0.784, 2.546, 5.415], [5.471, 4.987, 5.466], [0.204, 5.222, 5.235], [9.85, 6.064, 7.554], [5.892, 7.728, 9.6], [7.117, 2.406, 9.286], [2.036, 9.808, 9.42], [6.724, 6.075, 7.527], [6.58, 6.356, 9.102], [10.256, 4.706, 9.769], [3.933, 1.354, 11.085], [2.696, 5.432, 13.371], [9.876, 7.841, 5.588], [8.093, 5.905, 5.426], [4.702, 9.331, 11.41], [2.8, 4.302, 5.354], [1.184, 4.244, 7.428], [5.923, 8.768, 15.669], [6.951, 2.116, 10.853], [1.749, 6.044, 9.123], [2.059, 1.916, 9.319], [6.001, 0.629, 12.688], [4.715, 4.024, 9.044], [5.629, 5.176, 9.689], [3.598, 0.368, 7.64], [8.024, 10.09, 8.384], [2.139, 6.569, 10.601], [4.818, 10.023, 15.786], [4.524, 2.376, 5.95], [1.084, 0.961, 5.718], [5.212, 10.276, 5.634], [9.383, 9.387, 5.83], [8.824, 9.683, 11.271], [8.493, 4.55, 11.686], [1.949, 9.864, 12.112], [1.238, 4.073, 5.816], [2.177, 0.593, 8.428], [4.113, 4.438, 7.607], [7.493, 2.623, 13.429], [6.049, 7.687, 5.619], [3.59, 3.765, 10.182], [2.629, 0.649, 5.238], [7.962, 9.56, 9.907], [7.29, 1.522, 12.293], [6.734, 9.429, 7.62], [9.28, 9.691, 7.435], [1.032, 0.646, 7.306], [8.034, 3.709, 9.138], [1.724, 2.67, 11.82], [8.582, 8.425, 12.252], [10.432, 10.447, 5.137], [4.257, 4.004, 6.05], [10.001, 3.868, 13.924], [3.4, 1.969, 15.844], [1.258, 9.354, 10.763], [10.291, 9.973, 10.696], [0.467, 5.274, 8.448], [4.545, 0.264, 12.084], [5.88, 8.356, 17.294], [1.092, 7.758, 10.894], [6.55, 6.152, 5.933], [5.283, 9.71, 22.817], [7.748, 8.291, 21.475], [2.733, 9.834, 22.93], [9.508, 6.669, 18.536], [8.981, 9.24, 19.145], [-0.118, 1.19, 20.831], [2.598, 2.272, 17.691], [10.256, 9.862, 22.973], [9.584, 1.288, 22.62], [1.479, 4.706, 17.07], [0.046, 8.046, 20.922], [3.87, 3.954, 18.119], [9.352, 4.625, 22.488], [4.134, 6.428, 18.368], [8.54, 0.523, 12.159], [1.024, 9.963, 19.37], [7.203, 5.307, 14.249], [-0.041, 4.789, 20.764], [2.844, 6.492, 22.858], [7.773, 4.439, 21.304], [7.937, 2.844, 17.295], [0.348, 2.95, 22.767], [8.217, 6.317, 22.948], [6.504, 9.896, 21.247], [3.81, 0.994, 18.489], [2.684, 8.677, 17.814], [5.191, 4.982, 20.764], [4.461, 8.382, 18.737], [5.312, 1.235, 21.012], [7.863, 7.869, 18.25], [3.988, 8.174, 22.369], [1.678, 2.946, 21.241], [-0.127, 0.521, 15.656], [2.5, 8.201, 20.954], [1.389, 9.897, 21.324], [1.916, 9.67, 15.197], [4.04, 0.988, 22.621], [0.452, 8.245, 18.447], [0.938, 7.314, 16.522], [9.41, 7.966, 22.525], [0.157, 6.377, 22.829], [6.788, 6.552, 19.334], [2.578, 4.739, 21.014], [6.874, 4.744, 17.019], [5.565, 1.678, 23.629], [5.637, 4.876, 18.662], [6.464, 3.134, 19.105], [8.435, 2.897, 23.329], [6.714, 6.266, 21.431], [-0.078, 4.703, 18.586], [7.823, 0.807, 21.9], [8.005, 7.353, 16.341], [4.107, 4.875, 22.523], [8.68, 8.261, 14.205], [8.881, 1.727, 15.994], [5.061, 8.134, 20.685], [9.497, 6.418, 14.588], [3.264, 2.952, 22.692], [5.424, 7.466, 14.887], [9.369, 4.657, 16.589], [7.86, 1.062, 18.472], [5.336, 6.704, 22.805], [2.518, 1.083, 21.1], [1.471, 6.401, 21.26], [0.453, 5.283, 15.256], [6.041, 9.819, 19.279], [5.796, 4.23, 23.309], [1.0, 1.41, 14.146], [5.757, 1.282, 18.802], [7.218, 9.425, 15.007], [9.849, 0.674, 18.761], [6.625, 2.744, 22.39], [5.706, 6.224, 13.659], [8.314, 4.147, 13.311], [6.004, 1.836, 16.813], [3.744, 0.445, 13.533], [1.492, 6.294, 19.122], [9.423, 2.986, 18.655], [4.252, 5.285, 13.586], [8.007, 5.666, 15.864], [2.556, 8.035, 15.849], [5.845, 7.065, 12.171], [10.007, 9.564, 14.364], [5.017, 1.344, 15.154], [2.034, 0.062, 13.642], [0.818, 1.403, 17.33], [10.18, 9.666, 17.154], [3.629, 7.13, 10.64], [1.936, 4.179, 14.141], [0.928, 2.963, 13.305], [1.953, 6.594, 14.325], [1.518, 3.269, 19.203], [2.722, 5.308, 18.272]]}, "run_times": ["melt and quench of 2 cells with the learned potential PET-MAD, 64 runs (165 atoms): 1,908 to 4,987 s each on 4 vCPUs (AMD EPYC, Intel Xeon).", "r²SCAN relaxation, 128 runs (165 atoms): 108 to 736 s each on 16 vCPUs (AMD EPYC, Intel Xeon).", "HSE06 single point, 4 runs (165 atoms): 373 to 729 s each on 16 vCPUs (AMD EPYC, Intel Xeon)."]}